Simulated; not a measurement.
{"formula": "Ti3PdPt2", "space_group": "Cmmm", "property": "orbital make-up of the electronic states", "method": {"name": "r²SCAN, with Löwdin's projections of the states", "program": "our DFT code", "known_error": "In our tests on 61 crystals, our DFT code and VASP agreed within 0.05 eV on a centre and 1 point on a share nine times in ten, but another choice of orbitals often changes a share by 10 to 60% of itself, and typically moves a centre by 0.1 eV, or by 0.3 for an early metal's d and 0.7 for a metal's p."}, "notes": ["Our DFT code projects the states on free atoms' orbitals, made orthogonal by Löwdin's method, and our own script averages over energy, so counts and shares are approximate.", "A shell's centre is the mean energy of the middle 80% of its filled states, over all its element's atoms, and its marks are the means around their 10% and 90% points. Its count includes its share of the bonds, so a formally empty shell has one too.", "Energies are from the Fermi level, and states are counted down to −12 eV, or −17 for Ti 3d. A shell may have gaps between its marks, so its centre is a mean and needn't be a level. Weight in a distant band can pull a mark far out, and the centre too.", "Densities of states are of both spins, and are converged to about 5%, except beside narrow peaks and in dips. Those at the Fermi level are averaged over about 0.1 eV, so beside a steep edge they take in its tail.", "The rest of the states lies in shells that aren't named, such as most elements' outer s, or in no orbital, as between the atoms. Most metals' empty p shells aren't projected on, so their neighbours' counts and shares take in part of that weight.", "These states are calculated without spin–orbit coupling, which would split Pt 5d.", "The remaining notes are on the crystal's structure and ground state.", "r²SCAN can give a metal moments that are too large, or that the real one lacks, and can choose the wrong order."], "structure": {"cell": {"a": 3.997, "b": 11.974, "c": 3.859}, "sites": [["Ti", "2a", 0, 0, 0], ["Ti", "4i", 0, 0.3323, 0], ["Pd", "2c", 0.5, 0, 0.5], ["Pt", "4j", 0, 0.1659, 0.5]], "relaxed_in": "r²SCAN", "starting_structure": "a calculated one from the Alexandria database"}, "values": {"filled_shells": {"Ti 3d": {"electrons_per_atom": 2.8, "centre_eV": -2.05, "lower_mark_eV": -5.2, "upper_mark_eV": -0.3}, "Pd 4d": {"electrons_per_atom": 9.2, "centre_eV": -3.94, "lower_mark_eV": -5.4, "upper_mark_eV": -2.3}, "Pt 5d": {"electrons_per_atom": 8.9, "centre_eV": -4.15, "lower_mark_eV": -5.6, "upper_mark_eV": -2.3}}, "states_at_the_fermi_level_per_eV_per_atom": 0.66, "mean_states_per_eV_per_atom_in_ranges_from_the_fermi_level": {"−1.5 to 0 eV": 0.77, "−0.3 to 0 eV": 0.66, "0 to 0.3 eV": 0.72, "0 to 1.5 eV": 1.03}, "shares_at_the_fermi_level_percent": {"Ti 3d": 71, "Pt 5d": 11, "Pd 4d": 6, "the rest": 11}, "states_at_the_fermi_level_per_eV_per_atom_of_its_element": {"Ti 3d": 0.93, "Pd 4d": 0.24, "Pt 5d": 0.23}}, "ground_state": {"method": "r²SCAN", "program": "our DFT code", "energy_above_hull_meV_per_atom": 22, "magnetic_order": "antiferromagnetic"}, "notes_on_the_results": {"notes": ["Within 1.5 eV of the Fermi level the density of states, per eV and atom and averaged over about 0.1 eV, is highest (1.52) at +1.15 eV. Within 1.5 eV of the Fermi level it is lowest (0.56) at the lower end of that range."]}, "run_times": {"this_property": ["Our DFT code, r²SCAN single point with density of states (12 atoms, 405 k-points, 2,601-point k-mesh for the density of states, spin-polarised): 81 s on 16 vCPUs (Intel Xeon)."]}}